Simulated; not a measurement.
{"formula": "MnFeSi2", "space_group": "P4/mmm", "property": "plasma frequency and Fermi velocity", "method": {"name": "r²SCAN", "program": "The DFT code and BoltzTraP2 26.3.1", "known_error": "In our tests on 28 metals, its plasma frequencies missed the measured ones by 13% in the median and were mostly too high, most of all in the magnets Fe and FeSn, at 1.7 and 2.6 times the measured."}, "notes": ["BoltzTraP2 interpolated the bands from 405 irreducible k-points. The sums over the Fermi surface are at 300 K, without spin–orbit coupling. The plasma frequency is Drude's, unscreened. All electrons are taken to have one mean free path λ, which isn't calculated. Correlations that make electrons heavier are left out.", "These are the figures of the magnetic order that is given, and can change much with that order.", "The remaining notes are on the crystal's structure and ground state.", "r²SCAN puts the magnetic metals Cr, Fe and Co too low in energy beside many of their compounds, so one that has been made can seem unstable, most of all where that element is among its competing phases.", "r²SCAN can give a metal moments that are too large, or that the real one lacks, and can choose the wrong order."], "caution": "The crystal's structure or ground state is in some doubt; see the notes after the results.", "values": {"plasma_frequency_eV": 5.11, "rms_fermi_velocity_1e5_m_per_s": 5.06, "resistivity_times_mean_free_path_1e-16_ohm_m2": 10.0, "lowest_plasma_frequency_eV": 4.93, "highest_plasma_frequency_eV": 5.2, "resistivity_times_mean_free_path_along_best_axis_1e-16_ohm_m2": 9.66, "resistivity_times_mean_free_path_along_worst_axis_1e-16_ohm_m2": 10.8, "spin_polarisation_of_current_percent": -31}, "structure": {"cell": {"a": 2.748, "c": 5.508}, "sites": [["Mn", "1a", 0, 0, 0], ["Fe", "1b", 0, 0, 0.5], ["Si", "2h", 0.5, 0.5, 0.251]], "relaxed_in": "r²SCAN", "starting_structure": "a calculated one from the Alexandria database"}, "ground_state": {"method": "r²SCAN", "program": "dft", "energy_above_hull_meV_per_atom": 123, "magnetic_order": "ferromagnetic"}, "notes_on_the_results": {"notes": ["The plasma frequency is 5.20 eV in the ab plane and 4.93 along c, with a root mean square of 5.11.", "The resistivity times λ is 9.66 × 10⁻¹⁶ Ω m² in the ab plane and 10.8 along c, with a harmonic mean of 10.0.", "The mean plasma frequency is 3.00 eV for the majority spin and 4.14 eV for the minority spin, which add in squares. In these sums the two spins have 0.08 and 0.33 states per eV and atom, with root-mean-square velocities of 6.83 and 4.55 × 10⁵ m/s. With one relaxation time, the current's spin polarisation is 31%, in favour of the minority spin.", "The remaining notes are on the crystal's structure and ground state.", "Another structure of this formula, one from the Materials Project in space group P2_1, lies 86 meV per atom below the crystal."]}, "run_times": {"this_property": ["r²SCAN single point with band energies, 3 runs (4 atoms, 5,184 k-points, spin-polarised): from 9 s (bands at 168 k-points) to 11 s (bands at 320 k-points) on 16 vCPUs (AMD EPYC), summing to 30 s.", "BoltzTraP2, band interpolation and Boltzmann transport, 2 runs (4 atoms): 16 s (8 bands, 168 irreducible k-points) and 18 s (9 bands, 405 irreducible k-points) on 4 vCPUs (Intel Xeon).", "Together these used 10 vCPU-minutes."]}}